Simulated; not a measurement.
{"formula": "La3Ni4Zn7", "space_group": "C2/m", "property": "Bader charges", "method": {"name": "r²SCAN, with Bader's analysis of the density", "program": "our DFT code", "known_error": "In our tests on over 100 crystals, our DFT code's and VASP's mean charges of an element differed by 0.01 e in the median, and by about 0.3 e at most, in perchlorates, where our DFT code's match a calculation with all the electrons."}, "notes": ["Sites are numbered by element in the order of the structure's list, and are given only where an element's atoms differ by 0.05 e or more.", "A Bader charge is not an oxidation state: in a salt it's usually smaller, and in an alloy it also counts how the atoms share the space.", "Our own script averages the atoms' charges, and gives any maximum of the density on a bond between two like atoms of a non-metal or metalloid to those atoms.", "Electrons between the atoms, as in an electride, count as an atom's unless the density has a maximum there."], "structure": {"cell": {"a": 14.986, "b": 4.284, "c": 9.113, "beta": 123.12}, "sites": [["La", "2a", 0, 0, 0], ["La", "4i", 0.3021, 0, 0.2982], ["Ni", "4i", 0.1067, 0, 0.8243], ["Ni", "4i", 0.3253, 0, 0.694], ["Zn", "2c", 0, 0, 0.5], ["Zn", "4i", 0.1355, 0, 0.408], ["Zn", "4i", 0.3233, 0, 0.9825], ["Zn", "4i", 0.4946, 0, 0.7133]], "relaxed_in": "r²SCAN", "starting_structure": "a calculated one from the Alexandria database"}, "values": {"mean_charges_e": {"La": 1.36, "Ni": -0.68, "Zn": -0.2}, "charges_of_unlike_sites_e": {"La1": 1.4, "La2": 1.34, "Ni1": -0.64, "Ni2": -0.72, "Zn1": -0.25, "Zn2": -0.19, "Zn3": -0.23, "Zn4": -0.13}, "mean_basin_volumes_Å3": {"La": 21.3, "Ni": 16.9, "Zn": 16.2}}, "ground_state": {"method": "r²SCAN", "program": "our DFT code", "energy_above_hull_meV_per_atom": 66, "magnetic_order": "none"}, "run_times": {"this_property": ["Our DFT code, r²SCAN single point with Bader charges (14 atoms, 400 k-points): 83 s on 16 vCPUs (AMD EPYC)."]}}